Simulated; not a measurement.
{"formula": "TiTaPdAu", "space_group": "P4mm", "property": "plasma frequency and Fermi velocity", "method": {"name": "r²SCAN", "program": "The DFT code and BoltzTraP2 26.3.1", "known_error": "In our tests on 28 metals, its plasma frequencies missed the measured ones by 13% in the median and were mostly too high, most of all in the magnets Fe and FeSn, at 1.7 and 2.6 times the measured."}, "notes": ["BoltzTraP2 interpolated the bands from 288 irreducible k-points. The sums over the Fermi surface are at 300 K, without spin–orbit coupling. The plasma frequency is Drude's, unscreened. All electrons are taken to have one mean free path λ, which isn't calculated. Correlations that make electrons heavier are left out."], "structure": {"cell": {"a": 3.285, "c": 6.121}, "sites": [["Ti", "1a", 0, 0, 0], ["Ta", "1b", 0.5, 0.5, 0.2779], ["Pd", "1a", 0, 0, 0.5035], ["Au", "1b", 0.5, 0.5, 0.7718]], "relaxed_in": "r²SCAN", "starting_structure": "a calculated one from the Alexandria database"}, "values": {"plasma_frequency_eV": 4.3, "rms_fermi_velocity_1e5_m_per_s": 5.26, "resistivity_times_mean_free_path_1e-16_ohm_m2": 14.3, "lowest_plasma_frequency_eV": 3.21, "highest_plasma_frequency_eV": 4.76, "resistivity_times_mean_free_path_along_best_axis_1e-16_ohm_m2": 11.6, "resistivity_times_mean_free_path_along_worst_axis_1e-16_ohm_m2": 26.4}, "ground_state": {"method": "r²SCAN", "program": "dft", "energy_above_hull_meV_per_atom": 45, "magnetic_order": "none"}, "notes_on_the_results": {"notes": ["The plasma frequency is 4.76 eV in the ab plane and 3.21 along c, with a root mean square of 4.30. On their own k-mesh, these sums have 0.42 states per eV and atom at the Fermi level.", "The resistivity times λ is 11.6 × 10⁻¹⁶ Ω m² in the ab plane and 26.4 along c, with a harmonic mean of 14.3."]}, "run_times": {"this_property": ["r²SCAN single point with band energies, 3 runs (4 atoms, 648 k-points): from 14 s (bands at 126 k-points) to 15 s (bands at 320 k-points) on 4 vCPUs (AMD EPYC), summing to 43 s.", "BoltzTraP2, band interpolation and Boltzmann transport, 2 runs (4 atoms, 2 bands): 4 s (126 irreducible k-points) and 5 s (288 irreducible k-points) on 4 vCPUs (AMD EPYC).", "Together these used 3.5 vCPU-minutes."]}}